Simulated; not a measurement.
{"material": "amorphous As₃₉Se₄₈Te₁₃", "nominal_atomic_percent": {"As": 39.0, "Se": 48.0, "Te": 13.0}, "how_its_cells_were_made": "A learned potential (a NEP) cooled 6 melts of about 100 atoms (starting temperature 1200 K) at 0.7 K/ps, under 0.3 GPa, and another, PET-MAD, annealed them. VASP, in r²SCAN+rVV10 without spin, then relaxed each glass's atoms and volume at 0 K. The melts were cooled under a load, which was chosen to bring six trial glasses near their measured densities. So fast a quench leaves more disorder than a real glass has, and the composition may really crystallise or unmix.", "cell": "Number 2 of 6. One cell's values scatter about the glass's.", "atoms_in_the_cell": {"As": 40, "Se": 49, "Te": 13}, "structure": {"method": "A learned potential's quench, last relaxed in r²SCAN+rVV10 by our DFT code.", "cubic_cell_side_angstrom": 14.438, "positions_angstrom": {"As": [[1.12, 8.57, 10.04], [0.35, 5.6, 6.57], [8.28, 2.52, 12.76], [8.01, 4.98, 10.1], [0.76, 14.23, 3.88], [4.81, 2.85, 0.95], [11.64, 12.96, 4.51], [2.54, 2.79, 6.06], [2.46, 8.33, 7.91], [12.23, 7.13, 13.98], [3.1, 10.0, 0.2], [8.45, 10.68, 10.58], [9.18, 13.74, 11.85], [9.46, 5.04, 0.77], [11.32, 9.96, 12.5], [11.51, 4.5, 4.02], [13.91, 11.45, 1.29], [9.75, 2.48, 5.95], [2.16, 10.28, 4.03], [10.42, 0.3, 8.38], [7.53, 4.9, 6.2], [5.98, 10.4, 2.12], [6.79, 6.82, 2.56], [9.6, 10.6, 5.82], [4.5, 12.79, 12.57], [13.54, 7.01, 3.18], [4.09, 10.78, 9.22], [13.5, 8.37, 8.64], [13.43, 13.8, 9.23], [2.8, 4.74, 13.34], [0.3, 11.97, 6.54], [13.97, 0.72, 12.45], [11.24, 3.1, 10.68], [1.85, 6.36, 10.84], [13.75, 0.75, 2.01], [5.87, 2.17, 8.8], [9.12, 7.78, 7.17], [2.92, 0.87, 7.59], [5.66, 7.85, 9.21], [2.95, 6.71, 3.62]], "Se": [[9.42, 5.39, 3.17], [11.45, 14.19, 1.89], [8.25, 12.94, 9.7], [0.6, 3.79, 13.02], [9.72, 11.68, 3.7], [9.68, 5.43, 7.27], [0.46, 13.59, 0.68], [0.59, 12.04, 8.94], [9.29, 1.69, 10.07], [8.63, 2.77, 0.71], [2.48, 5.91, 7.62], [0.03, 1.35, 10.15], [3.08, 11.53, 2.13], [14.31, 4.92, 10.99], [7.26, 6.0, 0.34], [5.23, 0.71, 6.92], [10.67, 8.42, 5.47], [5.5, 9.95, 14.18], [13.42, 8.72, 12.55], [8.77, 0.37, 6.56], [5.86, 4.5, 7.94], [2.69, 4.05, 1.2], [4.49, 13.0, 10.17], [7.67, 7.36, 10.5], [2.14, 1.79, 3.91], [1.23, 7.69, 2.23], [2.46, 11.5, 12.85], [3.56, 2.29, 9.48], [0.33, 3.22, 6.92], [11.58, 2.28, 7.48], [5.41, 3.12, 3.31], [11.03, 2.15, 3.88], [10.79, 10.05, 10.15], [10.02, 4.99, 11.6], [7.34, 0.31, 13.04], [11.4, 11.9, 6.74], [10.08, 8.07, 13.37], [0.45, 8.85, 6.7], [3.7, 8.65, 4.91], [6.18, 9.99, 8.16], [8.56, 11.51, 12.85], [13.16, 5.98, 8.32], [6.97, 7.25, 6.05], [12.16, 8.29, 1.69], [13.46, 11.43, 3.66], [4.44, 9.1, 10.93], [2.02, 7.04, 13.17], [3.79, 0.65, 0.98], [6.85, 12.6, 1.57]], "Te": [[13.3, 4.6, 2.13], [11.83, 2.22, 13.06], [3.4, 0.78, 12.9], [4.43, 7.36, 1.53], [6.27, 11.74, 5.44], [6.2, 3.87, 11.77], [5.64, 13.6, 3.63], [13.91, 0.04, 6.18], [7.33, 1.5, 3.51], [11.6, 12.21, 0.29], [8.18, 9.05, 2.51], [2.87, 12.05, 5.88], [12.69, 12.96, 11.63]]}}, "density": {"method": "The volume that VASP's r²SCAN+rVV10 gave after the learned potential's quench.", "known_error": "It was about 4% under the measured density in 32 chalcogenide glasses and films.", "g_per_cm3": 4.7}, "thermal_conductivity": {"method": "Calculated by the harmonic theory of Allen and Feldman, in r²SCAN+rVV10 without spin, by our plane-wave PAW DFT code. That relaxed the cell's atoms again at its volume, to 0.003 eV/Å, and found its force constants by perturbation theory, at 300 eV and Γ. They were interpolated to 4×4×4 wavevectors, with the long-ranged forces of the Born charges. A mode's diffusivity sums its couplings to the others by the heat flux, and we gave that sum's delta function a Gaussian's standard deviation of 0.35 meV, which is four spacings of the lower half of the modes. The modes have Bose–Einstein statistics, and the structure is frozen at every temperature. Anharmonicity, the long free paths of sound waves, any electrons' heat and a film's interfaces are left out.", "known_error": "It usually reads low, and it failed its check on changes. For about 35 chalcogenide glasses and films at room temperature, it gave a median of about 0.75 of the measured value, and 0.6 to 1.15 for eight in ten. Most bulk selenides read about 0.7, as did Ge₂Sb₂Te₅, the best-measured film, while one laboratory's films and two Te-rich glasses mostly read high. It followed the changes among bulk Ge–Ga–Se glasses, but among like tellurides it did worse than assuming none. Other temperatures are unchecked, and many such glasses soften or crystallise below 600 K.", "at_300_k_w_per_m_k": 0.144, "along_x_y_and_z_at_300_k_w_per_m_k": [0.119, 0.158, 0.155], "by_temperature_w_per_m_k": {"100 K": 0.13, "150 K": 0.138, "200 K": 0.141, "250 K": 0.143, "300 K": 0.144, "400 K": 0.145, "500 K": 0.146, "600 K": 0.146}}, "dielectric_response": {"method": "Perturbation theory in r²SCAN+rVV10 by our DFT code, on one shifted k-point, with the ions' part from the harmonic modes at Γ. One soft mode can dominate that part in a cell.", "known_error": "These weren't checked against measurements, and defect levels in a quenched cell's gap can inflate them. In 99 chalcogenide cells the electronic constant was a median 6% above that of a method in VASP, and the static one 9%. In this cell, the program warned that the k-points may be too few for this response.", "electronic_dielectric_constant": 9.99, "static_dielectric_constant": 14.0, "mean_born_charges_e": {"As": 1.71, "Se": -1.3, "Te": -0.37}}, "run_times": ["r²SCAN+rVV10 relaxation, perturbation theory with a field and Allen–Feldman sums in our DFT code (102 atoms): 1,058 s on 16 vCPUs (AMD EPYC)."]}